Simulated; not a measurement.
{"formula": "Ba2MgRuO6", "space_group": "Fm-3m", "property": "magnetic moments under pressure", "method": {"name": "r²SCAN, from cells of slightly less and more volume with the shape and atoms relaxed, at 0 K", "program": "dft", "known_error": "In our tests of r²SCAN on three strongly magnetic metals, the net moment's fall with pressure was within 12% of the measured one in two of them, but three times too small in YFe₂, and in 29 crystals whose d ln m/d ln V was 1 or more, another meta-GGA found no magnetic order in half, and typically differed by a factor of two in the rest."}, "notes": ["The remaining notes are on the crystal's structure and ground state.", "Without a U, r²SCAN can turn an insulating oxide or halide with moments into a metal.", "r²SCAN can give a metal moments that are too large, or that the real one lacks, and can choose the wrong order."], "caution": "The crystal's structure or ground state is in some doubt; see the notes after the results.", "structure": {"cell": {"a": 8.055}, "sites": [["Ba", "8c", 0.25, 0.25, 0.25], ["Mg", "4a", 0, 0, 0], ["Ru", "4b", 0.5, 0.5, 0.5], ["O", "24e", 0.2607, 0, 0]], "relaxed_in": "r²SCAN", "starting_structure": "a calculated one from the Alexandria database"}, "values": {"log_moment_slope_with_log_volume": 0.07, "hydrostatic_bulk_modulus_GPa": 134}, "ground_state": {"method": "r²SCAN", "program": "dft", "energy_above_hull_meV_per_atom": 0, "magnetic_order": "ferromagnetic"}, "notes_on_the_results": {"notes": ["With 2% less and more volume (steps of 0.02 in ln V), and the shape and atoms relaxed, in the same magnetic order, the pressure changes by +2.81 and −2.55 GPa, which is a bulk modulus of 134 GPa.", "The integral of the spin density's size, which is 0.21 μB per atom, changes by −0.14% when squeezed and by +0.13% when stretched, so d ln m/d ln V is 0.07. The net moment doesn't change.", "The remaining notes are on the crystal's structure and ground state.", "The Ru ions lie on a symmetry axis and, by a rough count from the net moment, may have their d level partly filled. Uniform strains that split it led to no clearly lower state, but no run started from a Jahn–Teller distortion that alternates from ion to ion. So r²SCAN could have missed a gap that needs such a distortion, or an order of the orbitals or charges.", "The ground state leaves out spin–orbit coupling, which is strong on Ru, and can change or remove the moments, and with them the order and any gap."]}, "run_times": {"this_property": ["r²SCAN relaxation in a fixed cell, 3 runs (10 atoms, 9×9×9 k-mesh, spin-polarised): from 7 s (1 step) to 13 s (3 steps) on 16 vCPUs (AMD EPYC), summing to 33 s."]}}